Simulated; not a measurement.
{"series": "Ions by the loss of X from CrO2X2, in the gas", "what_changes": "the ligand X", "about": "These values are gathered from the members' own records, and the series may have further members that aren't given here. A pair of members is compared in the methods that have both. The methods disagree on it if two put it in opposite orders, each by more than any stated margin, and it's otherwise too close to tell if one is within that margin. Signs are counted likewise. A percentage is null where the mean size is within the margin. Agreement between methods doesn't show that they're right.", "quantities": [{"quantity": "the threshold at 0 K of dissociative attachment, with the electron on what is lost, in eV", "methods_and_checks": ["A threshold is the least energy that an electron has to bring for the parts at rest, with no barrier or resonance calculated, and a negative one means that the step gives out energy. Single points in PySCF, in a triple-zeta basis with diffuse functions (quadruple zeta for CCSD(T)), on ωB97X-D3(BJ) structures, with a shared spin–orbit shift and, unless the value is vertical, zero-point energy. A member may never have been made. Each ion has the lowest form that any start reached. Other isomers weren't searched for, and may lie lower. Thresholds of attachment aren't checked against measurements."], "members": [{"member": "e⁻ + CrO2H2 → CrO2H + H⁻ (X = H)", "note": "ωB97M-V is 0.35 eV from CCSD(T) for this value, so the main value is unsure. The double hybrid lies 2.29 eV outside the other functionals' range for this value. Either side may be wrong, as where one determinant describes a species badly. Its own record has more doubts.", "ωB97M-V": 1.34, "PBE0-D3(BJ)": 1.42, "r²SCAN-D4": 1.66, "B2GP-PLYP-D3(BJ)": 3.95, "CCSD(T)": 1.69}, {"member": "e⁻ + CrO2Me2 → CrO2Me + CH3⁻ (X = Me)", "note": "The double hybrid lies 1.99 eV outside the other functionals' range for this value. Either side may be wrong, as where one determinant describes a species badly. In the reference determinant of B2GP-PLYP-D3(BJ), CrO2Me is a mixture of spins (⟨S²⟩ is 1.59, against 0.75 for a pure doublet), which makes B2GP-PLYP-D3(BJ) less sure.", "ωB97M-V": 2.18, "PBE0-D3(BJ)": 2.3, "r²SCAN-D4": 2.56, "B2GP-PLYP-D3(BJ)": 4.55, "CCSD(T)": 2.53}, {"member": "e⁻ + CrO2Et2 → CrO2Et + C2H5⁻ (X = Et)", "note": "CrO2Et has 1 further Cr–H contact at a bonding distance (1.86 Å). The double hybrid lies 0.97 eV outside the other functionals' range for this value. Either side may be wrong, as where one determinant describes a species badly. In the reference determinant of B2GP-PLYP-D3(BJ), CrO2Et is a mixture of spins (⟨S²⟩ is 1.15, against 0.75 for a pure doublet), which makes B2GP-PLYP-D3(BJ) less sure.", "ωB97M-V": 2.0, "PBE0-D3(BJ)": 2.15, "r²SCAN-D4": 2.4, "B2GP-PLYP-D3(BJ)": 3.37, "CCSD(T)": 2.33}, {"member": "e⁻ + CrO2F2 → CrO2F + F⁻ (X = F)", "note": "ωB97M-V is 0.68 eV from CCSD(T) for this value, so the main value is unsure. CCSD(T) is unsure, since its triples move it by 0.99 eV for this value. Its own record has more doubts.", "ωB97M-V": 0.73, "PBE0-D3(BJ)": 0.92, "r²SCAN-D4": 1.49, "B2GP-PLYP-D3(BJ)": 4.0, "CCSD(T)": 1.41}, {"member": "e⁻ + CrO2Cl2 → CrO2Cl + Cl⁻ (X = Cl)", "note": "ωB97M-V is 0.76 eV from CCSD(T) for this value, so the main value is unsure. CCSD(T) is unsure, since its triples move it by 1.08 eV for this value. Its own record has more doubts.", "ωB97M-V": -0.85, "PBE0-D3(BJ)": -0.61, "r²SCAN-D4": -0.16, "B2GP-PLYP-D3(BJ)": 2.78, "CCSD(T)": -0.09}, {"member": "e⁻ + CrO2Br2 → CrO2Br + Br⁻ (X = Br)", "note": "ωB97M-V is 0.76 eV from CCSD(T) for this value, so the main value is unsure. CCSD(T) is unsure, since its triples move it by 1.09 eV for this value. Its own record has more doubts.", "ωB97M-V": -1.14, "PBE0-D3(BJ)": -0.89, "r²SCAN-D4": -0.46, "B2GP-PLYP-D3(BJ)": 0.61, "CCSD(T)": -0.38}, {"member": "e⁻ + CrO2I2 → CrO2I + I⁻ (X = I)", "note": "ωB97M-V is 0.79 eV from CCSD(T) for this value, so the main value is unsure. CCSD(T) is unsure, since its triples move it by 1.09 eV for this value. Its own record has more doubts.", "ωB97M-V": -1.45, "PBE0-D3(BJ)": -1.17, "r²SCAN-D4": -0.8, "B2GP-PLYP-D3(BJ)": 2.45, "CCSD(T)": -0.66}, {"member": "e⁻ + CrO2(NH2)2 → CrO2(NH2) + NH2⁻ (X = NH2, amido)", "note": "ωB97M-V is 0.46 eV from CCSD(T) for this value, so the main value is unsure. CCSD(T) is unsure, since its triples move it by 0.70 eV for this value. Its own record has more doubts.", "ωB97M-V": 1.82, "PBE0-D3(BJ)": 2.03, "r²SCAN-D4": 2.38, "B2GP-PLYP-D3(BJ)": 4.26, "CCSD(T)": 2.28}, {"member": "e⁻ + CrO2(NMe2)2 → CrO2(NMe2) + NMe2⁻ (X = NMe2, dimethylamido)", "note": "The double hybrid lies 1.79 eV outside the other functionals' range for this value. Either side may be wrong, as where one determinant describes a species badly. In the reference determinant of B2GP-PLYP-D3(BJ), CrO2(NMe2) is a mixture of spins (⟨S²⟩ is 1.53, against 0.75 for a pure doublet), which makes B2GP-PLYP-D3(BJ) less sure.", "ωB97M-V": 1.64, "PBE0-D3(BJ)": 1.83, "r²SCAN-D4": 2.16, "B2GP-PLYP-D3(BJ)": 3.95}, {"member": "e⁻ + CrO2(NEtMe)2 → CrO2(NEtMe) + NEtMe⁻ (X = NEtMe, ethylmethylamido)", "note": "The double hybrid lies 1.83 eV outside the other functionals' range for this value. Either side may be wrong, as where one determinant describes a species badly. In the reference determinant of B2GP-PLYP-D3(BJ), CrO2(NEtMe) is a mixture of spins (⟨S²⟩ is 1.54, against 0.75 for a pure doublet), which makes B2GP-PLYP-D3(BJ) less sure.", "ωB97M-V": 1.55, "PBE0-D3(BJ)": 1.73, "r²SCAN-D4": 2.04, "B2GP-PLYP-D3(BJ)": 3.87}, {"member": "e⁻ + CrO2(OH)2 → CrO2(OH) + OH⁻ (X = OH, hydroxo)", "note": "ωB97M-V is 0.56 eV from CCSD(T) for this value, so the main value is unsure. CCSD(T) is unsure, since its triples move it by 0.84 eV for this value. Its own record has more doubts.", "ωB97M-V": 1.48, "PBE0-D3(BJ)": 1.71, "r²SCAN-D4": 2.18, "B2GP-PLYP-D3(BJ)": 4.48, "CCSD(T)": 2.05}, {"member": "e⁻ + CrO2(OEt)2 → CrO2(OEt) + OEt⁻ (X = OEt, ethoxo)", "note": "The double hybrid lies 2.39 eV outside the other functionals' range for this value. Either side may be wrong, as where one determinant describes a species badly. In the reference determinant of B2GP-PLYP-D3(BJ), CrO2(OEt) is a mixture of spins (⟨S²⟩ is 1.68, against 0.75 for a pure doublet), which makes B2GP-PLYP-D3(BJ) less sure.", "ωB97M-V": 1.21, "PBE0-D3(BJ)": 1.37, "r²SCAN-D4": 1.82, "B2GP-PLYP-D3(BJ)": 4.22}, {"member": "e⁻ + CrO2(OiPr)2 → CrO2(OiPr) + OiPr⁻ (X = OiPr, isopropoxo)", "note": "The double hybrid lies 2.41 eV outside the other functionals' range for this value. Either side may be wrong, as where one determinant describes a species badly. In the reference determinant of B2GP-PLYP-D3(BJ), CrO2(OiPr) is a mixture of spins (⟨S²⟩ is 1.68, against 0.75 for a pure doublet), which makes B2GP-PLYP-D3(BJ) less sure.", "ωB97M-V": 1.18, "PBE0-D3(BJ)": 1.36, "r²SCAN-D4": 1.8, "B2GP-PLYP-D3(BJ)": 4.21}], "agreement": {"margin": 0.05, "all methods": {"on_each_member's_sign": {"agree": 10, "disagree": 3}, "on_each_pair's_order": {"agree": 52, "disagree": 20, "too_close_to_tell": 6}}, "PBE0-D3(BJ) against ωB97M-V": {"on_each_member's_sign": {"agree": 13, "disagree": 0}, "on_each_pair's_order": {"agree": 75, "disagree": 0, "too_close_to_tell": 3}, "mean_difference": 0.189, "mean_absolute_difference_as_percent_of_the_mean_size": 13.2, "mean_absolute_difference_in_changes_between_members_as_percent_of_their_mean_size": 4.8}, "r²SCAN-D4 against ωB97M-V": {"on_each_member's_sign": {"agree": 13, "disagree": 0}, "on_each_pair's_order": {"agree": 72, "disagree": 3, "too_close_to_tell": 3}, "mean_difference": 0.568, "mean_absolute_difference_as_percent_of_the_mean_size": 39.7, "mean_absolute_difference_in_changes_between_members_as_percent_of_their_mean_size": 12.1}, "B2GP-PLYP-D3(BJ) against ωB97M-V": {"on_each_member's_sign": {"agree": 10, "disagree": 3}, "on_each_pair's_order": {"agree": 52, "disagree": 20, "too_close_to_tell": 6}, "mean_difference": 2.69, "mean_absolute_difference_as_percent_of_the_mean_size": 188.5, "mean_absolute_difference_in_changes_between_members_as_percent_of_their_mean_size": 62.4}, "CCSD(T) against ωB97M-V": {"on_each_member's_sign": {"agree": 9, "disagree": 0}, "on_each_pair's_order": {"agree": 35, "disagree": 0, "too_close_to_tell": 1}, "mean_difference": 0.561, "mean_absolute_difference_as_percent_of_the_mean_size": 38.9, "mean_absolute_difference_in_changes_between_members_as_percent_of_their_mean_size": 13.7}}}, {"quantity": "the threshold at 0 K of dissociative ionisation, in eV", "methods_and_checks": ["A threshold is the least energy that an electron has to bring for the parts at rest, with no barrier or resonance calculated, and a negative one means that the step gives out energy. Single points in PySCF, in a triple-zeta basis with diffuse functions (quadruple zeta for CCSD(T)), on ωB97X-D3(BJ) structures, with a shared spin–orbit shift and, unless the value is vertical, zero-point energy. A member may never have been made. Each ion has the lowest form that any start reached. Other isomers weren't searched for, and may lie lower. The check that follows covers only the members that are marked as within it. On 16 measured thresholds of dissociative ionisation (of halomethanes, three hydrides and three carbonyls), ωB97M-V is off by a mean of 0.25 eV (2.1%), which passes the limit of 3% that was set beforehand, as do its trends."], "members": [{"member": "e⁻ + CrO2H2 → CrO2H⁺ (rearranged) + H + 2 e⁻ (X = H)", "note": "CrO2H⁺ has 1 stretched or broken Cr–H bond (2.56 Å) and 1 new O–H contact at a bonding distance (0.97 Å). So this value isn't comparable with an intact ion's. ωB97M-V is 0.79 eV from CCSD(T) for this value, so the main value is unsure. CCSD(T) is unsure, since its triples move it by 1.26 eV for this value. Its own record has more doubts.", "ωB97M-V": 9.16, "PBE0-D3(BJ)": 9.1, "r²SCAN-D4": 10.07, "B2GP-PLYP-D3(BJ)": 10.86, "CCSD(T)": 9.95}, {"member": "e⁻ + CrO2Me2 → CrO2Me⁺ (rearranged) + CH3 + 2 e⁻ (X = Me)", "note": "CrO2Me⁺ has 1 stretched or broken Cr–C bond (3.04 Å) and 1 new O–C contact at a bonding distance (1.44 Å). So this value isn't comparable with an intact ion's. ωB97M-V is 0.87 eV from CCSD(T) for this value, so the main value is unsure. CCSD(T) is unsure, since its triples move it by 1.39 eV for this value. Its own record has more doubts.", "ωB97M-V": 9.84, "PBE0-D3(BJ)": 9.86, "r²SCAN-D4": 10.71, "B2GP-PLYP-D3(BJ)": 11.63, "CCSD(T)": 10.7}, {"member": "e⁻ + CrO2Et2 → CrO2Et⁺ + C2H5 + 2 e⁻ (X = Et)", "ωB97M-V": 10.91, "PBE0-D3(BJ)": 10.9, "r²SCAN-D4": 10.85, "B2GP-PLYP-D3(BJ)": 10.78, "CCSD(T)": 10.89}, {"member": "e⁻ + CrO2F2 → CrO2F⁺ + F + 2 e⁻ (X = F)", "ωB97M-V": 15.26, "PBE0-D3(BJ)": 15.28, "r²SCAN-D4": 15.51, "B2GP-PLYP-D3(BJ)": 14.99, "CCSD(T)": 15.27}, {"member": "e⁻ + CrO2Cl2 → CrO2Cl⁺ + Cl + 2 e⁻ (X = Cl)", "ωB97M-V": 13.55, "PBE0-D3(BJ)": 13.63, "r²SCAN-D4": 13.75, "B2GP-PLYP-D3(BJ)": 13.42, "CCSD(T)": 13.52}, {"member": "e⁻ + CrO2Br2 → CrO2Br⁺ + Br + 2 e⁻ (X = Br)", "note": "The methods disagree on the spin of CrO2Br⁺: the triplet is lower in ωB97M-V, by up to 0.12 eV. The relaxed CrO2Br⁺ is taken as the singlet in every method.", "ωB97M-V": 12.7, "PBE0-D3(BJ)": 12.86, "r²SCAN-D4": 12.98, "B2GP-PLYP-D3(BJ)": 12.71, "CCSD(T)": 12.73}, {"member": "e⁻ + CrO2I2 → CrO2I⁺ + I + 2 e⁻ (X = I)", "note": "The methods disagree on the spin of CrO2I⁺: the triplet is lower in B2GP-PLYP-D3(BJ), by up to 0.04 eV. The relaxed CrO2I⁺ is taken as the singlet in every method. ωB97M-V is 0.84 eV from CCSD(T) for this value, so the main value is unsure. Its own record has more doubts.", "ωB97M-V": 11.35, "PBE0-D3(BJ)": 11.69, "r²SCAN-D4": 11.81, "B2GP-PLYP-D3(BJ)": 12.99, "CCSD(T)": 12.19}, {"member": "e⁻ + CrO2(NH2)2 → CrO2(NH2)⁺ + NH2 + 2 e⁻ (X = NH2, amido)", "note": "CrO2(NH2)2 keeps 1 imaginary mode, of up to 63i cm⁻¹, which pushing the atoms that way didn't remove.", "ωB97M-V": 12.25, "PBE0-D3(BJ)": 12.27, "r²SCAN-D4": 12.27, "B2GP-PLYP-D3(BJ)": 11.95, "CCSD(T)": 12.18}, {"member": "e⁻ + CrO2(NMe2)2 → CrO2(NMe2)⁺ + NMe2 + 2 e⁻ (X = NMe2, dimethylamido)", "note": "The double hybrid lies 3.52 eV outside the other functionals' range for this value. Either side may be wrong, as where one determinant describes a species badly. In ωB97M-V, CrO2(NMe2)⁺ is a mixture of spins (⟨S²⟩ is 0.72, against 0.00 for a pure singlet), and no energy is corrected for that.", "ωB97M-V": 10.94, "PBE0-D3(BJ)": 11.0, "r²SCAN-D4": 11.15, "B2GP-PLYP-D3(BJ)": 14.67}, {"member": "e⁻ + CrO2(NEtMe)2 → CrO2(NEtMe)⁺ (rearranged) + NEtMe + 2 e⁻ (X = NEtMe, ethylmethylamido)", "note": "CrO2(NEtMe)⁺ has 1 new Cr–C contact at a bonding distance (2.40 Å). So this value isn't comparable with an intact ion's. The double hybrid lies 2.99 eV outside the other functionals' range for this value. Either side may be wrong, as where one determinant describes a species badly. The triplet of CrO2(NEtMe)⁺ lies too close to its singlet to be sure of its spin. Its own record has more doubts.", "ωB97M-V": 10.71, "PBE0-D3(BJ)": 10.74, "r²SCAN-D4": 11.05, "B2GP-PLYP-D3(BJ)": 14.04}, {"member": "e⁻ + CrO2(OH)2 → CrO2(OH)⁺ + OH + 2 e⁻ (X = OH, hydroxo)", "ωB97M-V": 13.63, "PBE0-D3(BJ)": 13.65, "r²SCAN-D4": 13.78, "B2GP-PLYP-D3(BJ)": 13.37, "CCSD(T)": 13.66}, {"member": "e⁻ + CrO2(OEt)2 → CrO2(OEt)⁺ + OEt + 2 e⁻ (X = OEt, ethoxo)", "note": "OEt keeps 1 imaginary mode, of up to 64i cm⁻¹, which pushing the atoms that way didn't remove.", "ωB97M-V": 12.6, "PBE0-D3(BJ)": 12.55, "r²SCAN-D4": 12.63, "B2GP-PLYP-D3(BJ)": 12.45}, {"member": "e⁻ + CrO2(OiPr)2 → CrO2(OiPr)⁺ (rearranged) + OiPr + 2 e⁻ (X = OiPr, isopropoxo)", "note": "CrO2(OiPr)⁺ has 1 stretched or broken C–H bond (4.17 Å) and 1 new Cr–H contact at a bonding distance (1.55 Å). So this value isn't comparable with an intact ion's.", "ωB97M-V": 11.13, "PBE0-D3(BJ)": 11.27, "r²SCAN-D4": 11.48, "B2GP-PLYP-D3(BJ)": 11.6}], "agreement": {"margin": 0.05, "all methods": {"on_each_member's_sign": {"agree": 13, "disagree": 0}, "on_each_pair's_order": {"agree": 55, "disagree": 20, "too_close_to_tell": 3}}, "PBE0-D3(BJ) against ωB97M-V": {"on_each_member's_sign": {"agree": 13, "disagree": 0}, "on_each_pair's_order": {"agree": 76, "disagree": 0, "too_close_to_tell": 2}, "mean_difference": 0.0592, "mean_absolute_difference_as_percent_of_the_mean_size": 0.7, "mean_absolute_difference_in_changes_between_members_as_percent_of_their_mean_size": 5.6}, "r²SCAN-D4 against ωB97M-V": {"on_each_member's_sign": {"agree": 13, "disagree": 0}, "on_each_pair's_order": {"agree": 75, "disagree": 1, "too_close_to_tell": 2}, "mean_difference": 0.308, "mean_absolute_difference_as_percent_of_the_mean_size": 2.7, "mean_absolute_difference_in_changes_between_members_as_percent_of_their_mean_size": 16.6}, "B2GP-PLYP-D3(BJ) against ωB97M-V": {"on_each_member's_sign": {"agree": 13, "disagree": 0}, "on_each_pair's_order": {"agree": 55, "disagree": 20, "too_close_to_tell": 3}, "mean_difference": 0.879, "mean_absolute_difference_as_percent_of_the_mean_size": 9.0, "mean_absolute_difference_in_changes_between_members_as_percent_of_their_mean_size": 78.3}, "CCSD(T) against ωB97M-V": {"on_each_member's_sign": {"agree": 9, "disagree": 0}, "on_each_pair's_order": {"agree": 35, "disagree": 0, "too_close_to_tell": 1}, "mean_difference": 0.271, "mean_absolute_difference_as_percent_of_the_mean_size": 2.5, "mean_absolute_difference_in_changes_between_members_as_percent_of_their_mean_size": 18.8}}}, {"quantity": "the threshold at 0 K of dissociative attachment, with the electron on what remains, in eV", "methods_and_checks": ["A threshold is the least energy that an electron has to bring for the parts at rest, with no barrier or resonance calculated, and a negative one means that the step gives out energy. Single points in PySCF, in a triple-zeta basis with diffuse functions (quadruple zeta for CCSD(T)), on ωB97X-D3(BJ) structures, with a shared spin–orbit shift and, unless the value is vertical, zero-point energy. A member may never have been made. Each ion has the lowest form that any start reached. Other isomers weren't searched for, and may lie lower. Thresholds of attachment aren't checked against measurements."], "members": [{"member": "e⁻ + CrO2H2 → CrO2H⁻ + H (X = H)", "note": "ωB97M-V is 0.60 eV from CCSD(T) for this value, so the main value is unsure. CCSD(T) is unsure, since its triples move it by 0.88 eV for this value. Its own record has more doubts.", "ωB97M-V": -1.09, "PBE0-D3(BJ)": -1.12, "r²SCAN-D4": -0.45, "B2GP-PLYP-D3(BJ)": 0.32, "CCSD(T)": -0.49}, {"member": "e⁻ + CrO2Me2 → CrO2Me⁻ + CH3 (X = Me)", "note": "ωB97M-V is 0.67 eV from CCSD(T) for this value, so the main value is unsure. CCSD(T) is unsure, since its triples move it by 1.06 eV for this value. Its own record has more doubts.", "ωB97M-V": -0.72, "PBE0-D3(BJ)": -0.61, "r²SCAN-D4": -0.04, "B2GP-PLYP-D3(BJ)": 0.76, "CCSD(T)": -0.05}, {"member": "e⁻ + CrO2Et2 → CrO2Et⁻ (rearranged) + C2H5 (X = Et)", "note": "CrO2Et⁻ has 1 stretched or broken Cr–H bond (3.23 Å). So this value isn't comparable with an intact ion's. ωB97M-V is 0.74 eV from CCSD(T) for this value, so the main value is unsure. CCSD(T) is unsure, since its triples move it by 1.10 eV for this value. Its own record has more doubts.", "ωB97M-V": -0.74, "PBE0-D3(BJ)": -0.62, "r²SCAN-D4": -0.03, "B2GP-PLYP-D3(BJ)": 0.79, "CCSD(T)": 0.0}, {"member": "e⁻ + CrO2F2 → CrO2F⁻ + F (X = F)", "note": "ωB97M-V is 0.85 eV from CCSD(T) for this value, so the main value is unsure. CCSD(T) is unsure, since its triples move it by 1.44 eV for this value. Its own record has more doubts.", "ωB97M-V": 0.77, "PBE0-D3(BJ)": 0.92, "r²SCAN-D4": 1.95, "B2GP-PLYP-D3(BJ)": 2.7, "CCSD(T)": 1.62}, {"member": "e⁻ + CrO2Cl2 → CrO2Cl⁻ + Cl (X = Cl)", "note": "ωB97M-V is 0.87 eV from CCSD(T) for this value, so the main value is unsure. CCSD(T) is unsure, since its triples move it by 1.41 eV for this value. Its own record has more doubts.", "ωB97M-V": -0.89, "PBE0-D3(BJ)": -0.6, "r²SCAN-D4": 0.29, "B2GP-PLYP-D3(BJ)": 1.3, "CCSD(T)": -0.02}, {"member": "e⁻ + CrO2Br2 → CrO2Br⁻ + Br (X = Br)", "note": "ωB97M-V is 0.96 eV from CCSD(T) for this value, so the main value is unsure. CCSD(T) is unsure, since its triples move it by 1.41 eV for this value. Its own record has more doubts.", "ωB97M-V": -1.61, "PBE0-D3(BJ)": -1.2, "r²SCAN-D4": -0.31, "B2GP-PLYP-D3(BJ)": 0.82, "CCSD(T)": -0.65}, {"member": "e⁻ + CrO2I2 → CrO2I⁻ + I (X = I)", "note": "ωB97M-V is 1.00 eV from CCSD(T) for this value, so the main value is unsure. CCSD(T) is unsure, since its triples move it by 1.41 eV for this value. Its own record has more doubts.", "ωB97M-V": -2.34, "PBE0-D3(BJ)": -1.86, "r²SCAN-D4": -1.05, "B2GP-PLYP-D3(BJ)": 0.25, "CCSD(T)": -1.34}, {"member": "e⁻ + CrO2(NH2)2 → CrO2(NH2)⁻ + NH2 (X = NH2, amido)", "note": "ωB97M-V is 0.85 eV from CCSD(T) for this value, so the main value is unsure. CCSD(T) is unsure, since its triples move it by 1.37 eV for this value. Its own record has more doubts.", "ωB97M-V": 0.13, "PBE0-D3(BJ)": 0.35, "r²SCAN-D4": 1.08, "B2GP-PLYP-D3(BJ)": 2.04, "CCSD(T)": 0.98}, {"member": "e⁻ + CrO2(NMe2)2 → CrO2(NMe2)⁻ + NMe2 (X = NMe2, dimethylamido)", "note": "The double hybrid lies 1.24 eV outside the other functionals' range for this value. Either side may be wrong, as where one determinant describes a species badly.", "ωB97M-V": -0.06, "PBE0-D3(BJ)": 0.22, "r²SCAN-D4": 0.96, "B2GP-PLYP-D3(BJ)": 2.2}, {"member": "e⁻ + CrO2(NEtMe)2 → CrO2(NEtMe)⁻ + NEtMe (X = NEtMe, ethylmethylamido)", "note": "The double hybrid lies 1.28 eV outside the other functionals' range for this value. Either side may be wrong, as where one determinant describes a species badly.", "ωB97M-V": -0.08, "PBE0-D3(BJ)": 0.17, "r²SCAN-D4": 0.9, "B2GP-PLYP-D3(BJ)": 2.18}, {"member": "e⁻ + CrO2(OH)2 → CrO2(OH)⁻ + OH (X = OH, hydroxo)", "note": "ωB97M-V is 0.90 eV from CCSD(T) for this value, so the main value is unsure. CCSD(T) is unsure, since its triples move it by 1.43 eV for this value. Its own record has more doubts.", "ωB97M-V": 0.4, "PBE0-D3(BJ)": 0.6, "r²SCAN-D4": 1.5, "B2GP-PLYP-D3(BJ)": 2.34, "CCSD(T)": 1.3}, {"member": "e⁻ + CrO2(OEt)2 → CrO2(OEt)⁻ + OEt (X = OEt, ethoxo)", "note": "The double hybrid lies 1.06 eV outside the other functionals' range for this value. Either side may be wrong, as where one determinant describes a species badly. OEt keeps 1 imaginary mode, of up to 64i cm⁻¹, which pushing the atoms that way didn't remove.", "ωB97M-V": 0.08, "PBE0-D3(BJ)": 0.27, "r²SCAN-D4": 1.17, "B2GP-PLYP-D3(BJ)": 2.24}, {"member": "e⁻ + CrO2(OiPr)2 → CrO2(OiPr)⁻ + OiPr (X = OiPr, isopropoxo)", "note": "The double hybrid lies 1.08 eV outside the other functionals' range for this value. Either side may be wrong, as where one determinant describes a species badly.", "ωB97M-V": 0.2, "PBE0-D3(BJ)": 0.4, "r²SCAN-D4": 1.29, "B2GP-PLYP-D3(BJ)": 2.37}], "agreement": {"margin": 0.05, "all methods": {"on_each_member's_sign": {"agree": 5, "disagree": 8}, "on_each_pair's_order": {"agree": 65, "disagree": 7, "too_close_to_tell": 6}}, "PBE0-D3(BJ) against ωB97M-V": {"on_each_member's_sign": {"agree": 11, "disagree": 2}, "on_each_pair's_order": {"agree": 71, "disagree": 0, "too_close_to_tell": 7}, "mean_difference": 0.221, "mean_absolute_difference_as_percent_of_the_mean_size": 32.2, "mean_absolute_difference_in_changes_between_members_as_percent_of_their_mean_size": 14.7}, "r²SCAN-D4 against ωB97M-V": {"on_each_member's_sign": {"agree": 8, "disagree": 3, "too_close_to_tell": 2}, "on_each_pair's_order": {"agree": 72, "disagree": 3, "too_close_to_tell": 3}, "mean_difference": 1.02, "mean_absolute_difference_as_percent_of_the_mean_size": 145.0, "mean_absolute_difference_in_changes_between_members_as_percent_of_their_mean_size": 25.2}, "B2GP-PLYP-D3(BJ) against ωB97M-V": {"on_each_member's_sign": {"agree": 5, "disagree": 8}, "on_each_pair's_order": {"agree": 66, "disagree": 6, "too_close_to_tell": 6}, "mean_difference": 2.02, "mean_absolute_difference_as_percent_of_the_mean_size": 288.3, "mean_absolute_difference_in_changes_between_members_as_percent_of_their_mean_size": 42.2}, "CCSD(T) against ωB97M-V": {"on_each_member's_sign": {"agree": 6, "disagree": 0, "too_close_to_tell": 3}, "on_each_pair's_order": {"agree": 33, "disagree": 0, "too_close_to_tell": 3}, "mean_difference": 0.827, "mean_absolute_difference_as_percent_of_the_mean_size": 85.6, "mean_absolute_difference_in_changes_between_members_as_percent_of_their_mean_size": 13.3}}}]}